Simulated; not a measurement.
{"step": "a step that breaks Si275–H290 and forms Si89–Si275 and O98–H290, which the search gave in place of Si–H–Si → Si–Si + H on a nearby anion, in a cell of charge +1", "site": "a vacancy of O", "place": "0.7 Å into the amorphous SiO₂ from interface 1, the upper (001) face of Si₀.₇₅Ge₀.₂₅ under SiO₂", "stack": "HfO₂/SiO₂ on Si₀.₇₅Ge₀.₂₅(001)", "model": "The clean cell has 289 atoms and is 10.9 × 10.9 Å in the plane. It repeats 16 Å of Si₀.₇₅Ge₀.₂₅, 6 Å of amorphous SiO₂, 10 Å of amorphous HfO₂ and 6 Å of amorphous SiO₂, with no vacuum. The cell is a periodic stack of 16 Å of Si₀.₇₅Ge₀.₂₅(001), at Si's r²SCAN lattice in the plane, and 10 Å of amorphous HfO₂, of about 9.5 g/cm³, with 6 Å of amorphous SiO₂ between them on each side. The alloy is ordered, and its outermost plane on each face is all Si. The channel's two faces have 24 Si–O and 4 Si–H bonds, and 2 Si–Si between their own atoms. The film has just enough oxygen to close every shell. The learned potentials NEP89 and PET-MAD melted the film and cooled it over about 160 ps, with restraints that kept the faces' chosen bonds, the layers and a small dipole, and kept it from crystallising. It was chosen from several such quenches for a clean gap and a weak field in the channel, in r²SCAN, as HfO₂/SiO₂ on Si(001), whose elements were then changed. r²SCAN made and undid 12 defects in it, to let it settle, and relaxed its atoms and its period. A real interface has many local structures, and this is only one model.", "method": "Plane-wave PAW DFT in our DFT code, with waves that fade out about a cutoff of 510 eV and end at 561, the one k-point (¼, ¼, ¼) and 0.01 eV of Gaussian smearing. A model of springs sketched routes for this step, with its possible partners and the sides from which they meet. PET-MAD and another learned potential followed those, and proposed 6 routes. The meta-GGA r²SCAN took a single point at each one's top, and relaxed the ends of each, with all atoms free in a fixed lattice. It ran a climbing-image nudged elastic band of five inner images on 2 of them, and the one with about the lowest top is given, with a preference for the named bonds and for low ends. The screened hybrid HSE06 then relaxed that route's ends and band again. The values in the double range-separated hybrid HISS are single points on HSE06's structures. A charge's periodic images are removed by this study's own solution of Komsa and Pasquarello's model for layered dielectrics. A band edge is the bulk's in the same functional, lined up by the potential in its layer. Every functional's start, top and end were solved with a search for lower electronic states. This is one step at one site of one model, and another mechanism can be lower. The energies have no vibrations, tunnelling or temperature.", "known_errors": "Against 10 measured activation energies of H₂'s reaction with dangling bonds and of the H's loss, with zero-point terms, HSE06 was 0.35 eV off on average (16% of their size). That missed our marks, but beat predicting no change between like cases. The others' mean misses were: HISS 0.36 eV (17%), r²SCAN 0.39 eV (18%). At the Si and Ge of a channel, its barriers counted from H₂ in the gas were on average 0.33 eV too low (21%), and its energies to free an H atom 0.48 eV too high (18%). Some of the measured barriers count from H₂ dissolved in the oxide, which could move that first error by 0.1 eV (6%) either way. Those are all in Si, SiGe, SiC or SiO₂, and no other material's, passivant's or step's energy was checked. In 162 cases drawn at random, a wider search from another seed found a top over 0.1 eV lower in r²SCAN for 11, by up to 1.05 eV (65% of its barrier). In 124 cases, VASP's r²SCAN barrier on the same structures differed by 0.01 eV on average (0.9%).", "notes": ["The path was begun for the named step, so a more direct one between these ends can be much lower.", "In HSE06 and r²SCAN the step between the relaxed ends differs from its name, as Si89–H290 is parted at both ends.", "In HSE06 and r²SCAN H290 starts on Si275 alone, and not midway in a bond.", "In r²SCAN another route's end, with the products placed otherwise, lies 0.08 eV under this one's, so the barrier from there is that much higher."], "conventions": "The reaction energy is the end's less the start's. Each is this route's own local minimum, with the reactants or the products side by side, and their lowest form can lie well under it. Atoms keep their numbers in the clean stack, but for added ones and the site's own H, which follow those, and z runs across the layers. Each near atom is given in one periodic image, so a bond may cross the cell's edge. An IAO charge is an atom's charge in our DFT code's intrinsic atomic orbitals. This thin cell's gap is wider than the bulk's, so it can hold a carrier on atoms that it would leave in a thick layer.", "bonds_in_HSE06": {"broken": ["Si275–H290"], "formed": ["Si89–Si275", "O98–H290"]}, "barrier_eV": {"HSE06": 2.31, "HISS": 2.51, "r²SCAN": 2.32}, "reverse_barrier_eV": {"HSE06": 1.41, "HISS": 1.52, "r²SCAN": 1.3}, "reaction_energy_eV": {"HSE06": 0.9, "HISS": 0.99, "r²SCAN": 1.02}, "agreement_of_the_functionals": {"spread_of_the_barrier": "0.20 eV, or 9% of HSE06's barrier", "all_give_the_reaction_energy_one_sign": true}, "paths": {"HSE06": {"distance_along_it_angstrom": [0.0, 0.41, 1.23, 2.06, 2.59, 3.14, 3.71], "uncorrected_energy_eV": [0.0, 0.01, 0.46, 2.31, 1.42, 0.94, 0.87], "lengths_angstrom": {"Si89–Si275": [3.34, 3.32, 3.17, 2.86, 2.68, 2.52, 2.5], "Si89–H290": [1.94, 1.91, 1.83, 1.77, 2.07, 2.33, 2.39], "O98–H290": [2.48, 2.44, 2.05, 1.24, 0.98, 0.98, 0.99], "Si275–H290": [1.57, 1.58, 1.54, 1.95, 2.34, 2.69, 2.87]}}, "r²SCAN": {"distance_along_it_angstrom": [0.0, 0.62, 1.32, 2.09, 2.65, 3.19, 3.71], "uncorrected_energy_eV": [0.0, 0.06, 0.61, 2.32, 1.47, 1.05, 0.99], "lengths_angstrom": {"Si89–Si275": [3.32, 3.31, 3.14, 2.86, 2.68, 2.53, 2.51], "Si89–H290": [1.91, 1.89, 1.82, 1.79, 2.1, 2.35, 2.4], "O98–H290": [2.49, 2.38, 2.0, 1.24, 0.98, 0.98, 0.99], "Si275–H290": [1.58, 1.57, 1.55, 1.96, 2.38, 2.73, 2.87]}}}, "hydrogen's_vibrations_in_r²SCAN": {"moving_atoms_with_all_others_held": ["H290"], "harmonic_modes_per_cm": {"start": [831, 962, 1573], "top": ["1507i", 742, 1566], "end": [649, 1259, 3105]}, "zero_point_energy_to_add_eV": {"barrier": {"H": -0.066, "D": -0.046}, "reverse_barrier": {"H": -0.168, "D": -0.119}, "reaction_energy": {"H": 0.102, "D": 0.072}}}, "rates": {"about": "Estimates as (kT/h) exp(−barrier/kT), with any zero-point term above, and with no entropy or tunnelling. They are for atoms that already lie as at that end, so the supply of a reactant isn't in them. A barrier under 0.15 eV has none, nor has a path with no top between its ends, or an end that is held or that lies over a dip. The isotope ratio is from the harmonic partition functions of the modes above. An error of 0.1 eV is a factor of 18 at 125 °C, and of 6 at 400 °C.", "forward at 125 °C": {"log10_per_second": {"HSE06": -15.5, "HISS": -18.0, "r²SCAN": -15.6}, "spread_in_decades": 2.5, "rate_over_that_with_D_for_every_moving_H": 1.8}, "forward at 400 °C": {"log10_per_second": {"HSE06": -3.7, "HISS": -5.2, "r²SCAN": -3.7}, "spread_in_decades": 1.5, "rate_over_that_with_D_for_every_moving_H": 1.6}, "reverse at 125 °C": {"log10_per_second": {"HSE06": -2.8, "HISS": -4.2, "r²SCAN": -1.4}, "spread_in_decades": 2.8, "rate_over_that_with_D_for_every_moving_H": 4.3}, "reverse at 400 °C": {"log10_per_second": {"HSE06": 3.8, "HISS": 3.0, "r²SCAN": 4.7}, "spread_in_decades": 1.7, "rate_over_that_with_D_for_every_moving_H": 2.5}}, "electrons_in_HSE06": {"gap of Si₀.₇₅Ge₀.₂₅, eV": 0.91, "start": {"iao_charges": {"H290": -0.23, "Si275": 1.69, "Si89": 0.8, "O98": -0.88}, "localised orbitals over the valence edge of Si₀.₇₅Ge₀.₂₅": [{"eV": 0.77, "spin": "both", "filling": 0.0, "largest_shares": {"Si89": 0.28, "H290": 0.13, "Si86": 0.07, "Ge73": 0.05}}]}, "top": {"iao_charges": {"H290": 0.23, "Si275": 1.48, "Si89": 0.52, "O98": -0.82}, "localised orbitals over the valence edge of Si₀.₇₅Ge₀.₂₅": [{"eV": 0.56, "spin": "both", "filling": 0.0, "largest_shares": {"Si89": 0.31, "H290": 0.1, "Si86": 0.07, "Ge73": 0.05}}]}, "end": {"iao_charges": {"H290": 0.41, "Si275": 1.5, "Si89": 0.3, "O98": -0.72}, "localised orbitals over the valence edge of Si₀.₇₅Ge₀.₂₅": [{"eV": 1.13, "spin": "both", "filling": 0.0, "largest_shares": {"Si89": 0.15, "Si86": 0.06, "Si83": 0.04, "O98": 0.03}}]}}, "ends_in_HSE06": {"start": [{"atom": "H290", "bonds_angstrom": {"Si275": 1.571}}, {"atom": "Si275", "bonds_angstrom": {"H290": 1.571, "O214": 1.595, "O205": 1.6, "O103": 1.617}, "bond_angles_degrees": [103.7, 105.8, 109.3, 111.4, 112.6, 113.4]}, {"atom": "Si89", "bonds_angstrom": {"O98": 1.614, "Si83": 2.291, "Si86": 2.33}, "bond_angles_degrees": [109.8, 113.9, 118.3]}, {"atom": "O98", "bonds_angstrom": {"Si89": 1.614, "Si90": 1.663}, "bond_angles_degrees": [138.0]}], "end": [{"atom": "H290", "bonds_angstrom": {"O98": 0.99}}, {"atom": "Si275", "bonds_angstrom": {"O205": 1.607, "O214": 1.623, "O103": 1.638, "Si89": 2.505}, "bond_angles_degrees": [98.6, 107.4, 107.8, 110.7, 111.4, 120.1]}, {"atom": "Si89", "bonds_angstrom": {"O98": 1.81, "Si83": 2.339, "Si86": 2.446, "Si275": 2.505}, "bond_angles_degrees": [91.8, 96.4, 100.1, 102.0, 106.1, 154.2]}, {"atom": "O98", "bonds_angstrom": {"H290": 0.99, "Si90": 1.798, "Si89": 1.81}, "bond_angles_degrees": [106.5, 113.9, 139.5]}]}, "near_atoms_in_HSE06_angstrom": {"start": {"H290": [-0.89, -1.08, 0.02], "O98": [0.14, 0.94, -0.98], "Si89": [-0.84, -0.14, -1.68], "Si275": [-0.03, -1.94, 1.01], "O214": [0.61, -0.98, 2.12], "Si90": [1.23, 2.1, -1.46], "O103": [1.11, -2.65, 0.11], "O120": [1.25, 1.54, 2.08], "Si254": [0.67, 0.38, 3.03], "O205": [-1.08, -2.97, 1.63], "O101": [1.62, 2.88, -0.1], "Si83": [0.25, -1.78, -2.85], "Si92": [1.9, -2.53, -1.36], "O156": [-0.86, 0.83, 3.35], "Si119": [1.17, 3.0, 1.45], "Si86": [-2.61, 0.96, -2.71], "H104": [3.88, -0.45, 0.1], "Si82": [2.87, 0.93, -2.62], "O272": [-0.35, 3.61, 1.54], "Si93": [3.66, -0.87, -1.31], "Ge74": [1.54, -0.28, -4.19], "O97": [-2.49, 3.7, -0.93], "Ge81": [0.15, 3.67, -2.81], "Si175": [-2.51, -3.76, 1.65], "O107": [-3.37, -3.17, 0.39], "Ge73": [-1.23, 2.28, -4.19], "H102": [-0.62, 5.42, -0.37]}, "top, those over 0.1 Å from the start": {"H290": [0.0, 0.0, 0.0], "O98": [0.13, 0.88, -0.86], "Si89": [-0.91, -0.36, -1.47], "Si275": [-0.04, -1.74, 0.87], "O205": [-1.19, -2.71, 1.44], "Si86": [-2.59, 0.85, -2.64], "Si175": [-2.51, -3.64, 1.6], "O107": [-3.47, -3.17, 0.37], "Ge73": [-1.26, 2.19, -4.16]}, "end, those over 0.1 Å from the start": {"H290": [0.5, 0.92, 0.24], "O98": [0.28, 0.89, -0.72], "Si89": [-0.86, -0.44, -1.18], "Si275": [-0.16, -1.82, 0.79], "O214": [0.48, -0.9, 1.96], "O120": [1.1, 1.53, 1.83], "Si254": [0.59, 0.42, 2.91], "O205": [-1.2, -2.83, 1.48], "O101": [1.6, 3.0, -0.16], "O156": [-0.9, 0.92, 3.3], "Si119": [1.14, 3.1, 1.39], "Si86": [-2.47, 0.82, -2.53], "O272": [-0.35, 3.71, 1.53], "Si175": [-2.57, -3.68, 1.62], "O107": [-3.51, -3.15, 0.4], "Ge73": [-1.27, 2.16, -4.14]}}, "other_routes_in_r²SCAN": ["Its top lies 0.03 eV over the given one's, and in it Si89–H290 doesn't change as named."], "run_times": ["r²SCAN relaxation in our DFT code (289 atoms): 197 s on 16 vCPUs (AMD EPYC).", "r²SCAN single point with a search for lower states in our DFT code (289 atoms): 242 s on 32 vCPUs (AMD EPYC).", "sketches of the reaction's routes from a model of springs: 4 s on 2 vCPUs (AMD EPYC).", "searches for saddles and their ends with a learned potential, and not DFT (289 atoms): 45 s on one shared H100.", "r²SCAN single point in our DFT code, 6 runs (289 atoms): 77 to 306 s each on 16 vCPUs (AMD EPYC, AMD EPYC 9755, Intel Xeon, Intel Xeon Platinum 8488C).", "r²SCAN relaxation of a reaction's end in our DFT code, 11 runs (289 atoms): 212 to 563 s each on 16 vCPUs (AMD EPYC, AMD EPYC 9755, Intel Xeon).", "search of the reaction's routes with the learned potential PET-MAD (289 atoms): 572 s on 16 vCPUs (Intel Xeon).", "r²SCAN elastic band in our DFT code (289 atoms): 3,837 s on 32 vCPUs (Intel Xeon).", "r²SCAN elastic band in our DFT code (289 atoms): 87 s on one H100.", "r²SCAN single point with a search for lower states in our DFT code, 3 runs (289 atoms): 24 to 38 s each on one H100.", "HSE06 relaxation in our DFT code (289 atoms): 642 s on 32 vCPUs (AMD EPYC).", "HSE06 single point with a search for lower states in our DFT code (289 atoms): 87 s on one H200.", "HSE06 relaxation of a reaction's end in our DFT code, 2 runs (289 atoms): 25 s each on one H100.", "HSE06 elastic band in our DFT code (289 atoms): 180 s on one H100.", "HSE06 single point with a search for lower states in our DFT code, 3 runs (289 atoms): 86 to 90 s each on one H100.", "HISS single point with a search for lower states in our DFT code, 4 runs (289 atoms): 98 to 144 s each on one H100.", "r²SCAN displacements of hydrogen in our DFT code, 3 runs (289 atoms): 580 to 783 s each on 16 vCPUs (Intel Xeon, Intel Xeon 6975P-C)."]}